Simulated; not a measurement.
{"formula": "LiSr4Mo3O12", "space_group": "Im-3m", "property": "orbital make-up of the electronic states", "method": {"name": "r²SCAN+U (U = 2.7 eV on Mo), with Löwdin's projections of the states", "program": "our DFT code", "known_error": "In our tests on eleven compounds of Cr to Ni, VASP's U, which acts on other orbitals than our DFT code's, gave the d states 1 to 9 points more of the valence edge, in one made the lowest empty state another band's, and moved the d states' centre up by up to 0.4 eV and the anion's p down by up to 0.6 in the five where those were compared, while another choice of orbitals often changes a share by 10 to 60% of itself."}, "notes": ["Our DFT code projects the states on free atoms' orbitals, made orthogonal by Löwdin's method, and our own script averages over energy, so counts and shares are approximate.", "A shell's centre is the mean energy of the middle 80% of its filled states, over all its element's atoms, and its marks are the means around their 10% and 90% points. Its count includes its share of the bonds, so a formally empty shell has one too.", "What a shell has below the lowest energy that is counted, as in the 2s bands of N, O and F, is left out, so its count can be short.", "Energies are from the valence-band top, and states are counted down to −12 eV. A shell may have gaps between its marks, so its centre is a mean and needn't be a level. Weight in a distant band can pull a mark far out, and the centre too.", "The U lowers the filled states of the shell that it acts on and raises the empty ones, so these figures depend on its size.", "The shares of the highest filled and the lowest empty state are means over any states that are degenerate with them. Those within 0.3 eV can differ, since a flatter band nearby can outweigh that state.", "The rest of the states lies in shells that aren't named, such as most elements' outer s, or in no orbital, as between the atoms. Most metals' empty p shells aren't projected on, so their neighbours' counts and shares take in part of that weight.", "The empty d shell of Sr is projected on for the shares, and not for the counts.", "The d shell of Sr is wide enough to take in part of the neighbours' states, so its weight in the filled states can be too high.", "The remaining notes are on the crystal's structure and ground state.", "The gap in r²SCAN+U may be too narrow, but a U on Mo or W can also open a gap in a crystal that is really a metal.", "r²SCAN+U can choose the wrong magnetic order, or give one to a crystal that really has none.", "A U can give moments to a compound with one d electron that really has none, as it does the metal SrVO₃, and VO₂, whose ions really pair."], "caution": "The crystal's structure or ground state is in some doubt; see the notes after the results.", "values": {"filled_shells": {"Mo 4d": {"electrons_per_atom": 3.6, "centre_eV": -4.93, "lower_mark_eV": -6.7, "upper_mark_eV": -0.8}, "O 2p": {"electrons_per_atom": 5.0, "centre_eV": -3.55, "lower_mark_eV": -5.9, "upper_mark_eV": -1.8}}, "shares_within_0.3_eV_of_the_valence_band_top_percent": {"Mo 4d": 48, "O 2p": 47, "Sr 4d": 3, "the rest": 2}, "shares_within_0.3_eV_of_the_conduction_band_bottom_percent": {"Mo 4d": 67, "O 2p": 21, "Sr 4d": 8, "the rest": 4}, "shares_of_the_highest_filled_state_percent": {"O 2p": 50, "Mo 4d": 47, "Sr 4d": 1, "the rest": 2}, "shares_of_the_lowest_empty_state_percent": {"Mo 4d": 74, "O 2p": 16, "Sr 4d": 9, "the rest": 2}, "other_spins_edge_below_the_valence_band_top_eV": 1.46, "other_spins_edge_above_the_conduction_band_bottom_eV": 0.22, "top_and_bottom_have_opposite_spins": true}, "structure": {"cell": {"a": 7.969}, "sites": [["Li", "2a", 0, 0, 0], ["Sr", "8c", 0.25, 0.25, 0.25], ["Mo", "6b", 0, 0.5, 0.5], ["O", "12d", 0.25, 0, 0.5], ["O", "12e", 0.2651, 0, 0]], "relaxed_in": "r²SCAN+U (U = 2.7 eV on Mo)", "starting_structure": "a calculated one from the Alexandria database"}, "ground_state": {"method": "r²SCAN+U", "program": "our DFT code", "energy_above_hull_meV_per_atom": 11, "magnetic_order": "ferromagnetic"}, "notes_on_the_results": {"notes": ["The remaining notes are on the crystal's structure and ground state.", "The electrons with a U may settle in several states, and this is the lowest that a search found in this cell."]}, "run_times": {"this_property": ["Our DFT code, r²SCAN+U single point with density of states, 2 runs (20 atoms, 5×5×5 k-mesh, 10×10×10 k-mesh for the density of states, spin-polarised): 27 to 33 s each on 16 vCPUs.", "Of these, the runs added for the analysis of the shells (methods run: r²SCAN+U) used 7.2 vCPU-minutes.", "Of these, the runs added for the analysis of the band edges (methods run: r²SCAN+U) used 8.8 vCPU-minutes.", "A calculation may also rest on runs that weren't added for it."]}}